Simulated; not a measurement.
{"material": "amorphous Nb₅₃Ta₃₉Ge₈ oxide", "family": "optical oxide films and glasses", "design": {"base": "Nb", "second": "Ta", "second_percent": 39, "third": "Ge", "third_percent": 8, "fourth": null, "fourth_percent": 0}, "nominal_atomic_percent": {"Ge": 2.31, "Nb": 15.32, "O": 71.1, "Ta": 11.27}, "method": "One cell of this glass, which learned potentials quenched from the melt and DFT then relaxed. One cell's values scatter about the glass's. Springs kept the hot anions from pairing. So fast a quench leaves more disorder than a real glass has, and the composition may really crystallise or unmix. VASP then calculated the cells in r²SCAN+rVV10 at one k-point, without spin. A cell counts as relaxed if no force is over 0.15 eV/Å. A learned potential proposes how the ions follow a strain or a field, and directions in which it slides are pinned. That can leave one cell's modulus a fifth too high. The moduli are Voigt's averages, an upper bound. Neighbours are counted within 1.32 times the cation's usual distance to its three nearest anions, and their means are over the cations. The mean bond length averages each kind of bond's median. The formation energy is from the elements' crystals and molecules, whose runs had their own cutoff and k-meshes, with no correction. The electrons' responses are plain r²SCAN's. The spectrum is of independent electrons on a finer mesh, with the empty bands raised by HSE06's shift. Tauc's line is fitted where α is 30,000 to 200,000 per cm, and no gap is given where it ends well below the cells' lowest transitions. The index is at 633 nm, from ε∞ in a finite field, with that spectrum's dispersion.", "check_against_measurements": {"summary": "Against measurements on dense films and bulk glasses of oxides and oxynitrides, this method's mean error, and its root-mean-square error in a change, were: density 1% low and 5% (45 cases); Young's modulus 18% low and 21% (29 cases); index 1% high and 3% (34 cases); dielectric constant κ 3% low and 37% (76 cases); Tauc gap 13% low and 23% (31 cases, and 1 with no value). Over amorphous materials of all sorts, they were 1% high and 2% for 50 bond lengths, and 1% high and 13% for 53 coordination numbers. No formation energy or thermal conductivity was compared.", "properties": {"density": {"bar": "met", "least_change_taken_as_resolved": "12%"}, "Young's modulus": {"bar": "missed, with an error in a change of 21% (23% among films), against a bar of 11% and 64% for predicting no change", "least_change_taken_as_resolved": "26%"}, "refractive index": {"bar": "missed, with an error in a change of 4.1% among films, against a bar of 3.5% and 19% for predicting no change", "least_change_taken_as_resolved": "7%"}, "dielectric constant κ": {"bar": "missed, with an error in a change of 37% (45% among films), against a bar of 15% and 90% for predicting no change", "least_change_taken_as_resolved": "57%"}, "Tauc gap": {"bar": "missed, with an error in a change of 23%, against a bar of 9% and 39% for predicting no change", "least_change_taken_as_resolved": "26%"}, "mean bond length": {"bar": "missed, with an error in a change of 2.7% among films, against a bar of 2% and 22% for predicting no change", "least_change_taken_as_resolved": "4%"}, "mean coordination number": {"bar": "missed, with an error in a change of 13% (15% among films), against a bar of 10% and 69% for predicting no change", "least_change_taken_as_resolved": "17%"}}}, "atoms_in_the_cell": {"Ge": 3, "Nb": 15, "O": 71, "Ta": 11}, "density_g_per_cm3": 5.249, "youngs_modulus_gpa": 60.913, "mean_coordination": 5.552, "mean_bond_length_angstrom": 1.945, "formation_energy_ev_per_atom": -2.781, "bulk_modulus_gpa": 47.933, "shear_modulus_gpa": 23.643, "failures": [], "structure_from_the_learned_potential": {"cubic_cell_side_angstrom": 11.489, "positions_angstrom": {"Ge": [[7.939, 11.101, 10.462], [0.028, 8.417, 11.481], [5.375, 8.009, 4.034]], "Nb": [[1.961, 8.362, 3.17], [11.295, 4.846, 7.299], [4.824, 4.844, 4.965], [6.074, 5.041, 11.003], [2.265, 8.524, 8.294], [0.199, 10.639, 2.275], [11.334, 0.688, 10.952], [5.952, 9.334, 0.95], [7.028, 2.201, 3.566], [1.57, 1.379, 5.173], [10.395, 1.765, 2.872], [9.394, 5.519, 10.544], [6.205, 3.969, 7.447], [3.786, 0.406, 2.658], [1.62, 4.208, 10.028]], "O": [[8.454, 2.193, 2.168], [7.554, 1.366, 5.172], [10.929, 4.904, 9.638], [6.266, 8.514, 2.596], [0.608, 7.473, 8.071], [3.428, 1.276, 8.642], [6.441, 3.826, 4.004], [1.178, 5.187, 2.505], [10.556, 8.57, 10.022], [7.533, 1.174, 11.129], [4.518, 10.937, 4.235], [4.998, 10.74, 1.467], [2.513, 11.257, 6.172], [6.72, 10.795, 9.271], [5.106, 11.064, 7.078], [5.463, 6.318, 3.901], [9.548, 9.362, 7.515], [8.872, 6.845, 9.36], [9.999, 6.215, 7.228], [10.572, 0.537, 6.284], [3.383, 3.461, 10.288], [11.474, 0.874, 8.917], [1.037, 2.587, 10.769], [1.54, 6.952, 4.157], [0.761, 9.645, 3.881], [4.504, 5.819, 0.106], [3.072, 1.456, 4.058], [8.299, 3.943, 10.116], [10.009, 5.953, 3.287], [1.416, 1.771, 7.025], [5.617, 1.399, 2.813], [0.349, 0.738, 3.855], [4.792, 8.44, 11.318], [9.345, 4.493, 0.807], [1.616, 8.366, 10.702], [9.766, 2.372, 4.49], [9.951, 11.273, 2.554], [3.288, 1.622, 1.186], [6.509, 3.537, 0.596], [1.907, 5.704, 11.068], [3.022, 8.614, 6.608], [6.057, 5.515, 6.452], [4.913, 3.3, 6.27], [1.288, 3.163, 4.705], [7.918, 3.434, 6.909], [2.771, 7.658, 1.535], [10.995, 3.331, 2.211], [5.688, 8.819, 5.532], [3.687, 8.619, 3.955], [4.776, 0.705, 10.623], [3.562, 4.19, 3.625], [3.021, 10.199, 8.706], [3.249, 5.592, 5.625], [6.117, 2.087, 8.435], [5.823, 4.776, 9.161], [10.001, 1.929, 11.344], [7.408, 6.197, 11.332], [0.599, 10.182, 7.927], [0.303, 8.609, 1.771], [2.357, 10.717, 2.277], [10.684, 6.651, 0.354], [8.663, 0.813, 7.772], [3.377, 7.368, 9.236], [9.613, 11.138, 9.935], [10.441, 3.237, 7.017], [11.325, 10.345, 0.258], [1.824, 0.272, 10.386], [7.611, 9.888, 0.207], [0.552, 5.245, 5.729], [1.539, 4.489, 8.202], [0.398, 0.944, 1.35]], "Ta": [[10.848, 5.31, 1.931], [10.241, 11.138, 7.892], [3.189, 7.228, 11.234], [1.921, 4.944, 4.268], [9.053, 1.992, 6.336], [5.313, 0.527, 8.743], [1.826, 0.256, 8.165], [8.281, 2.804, 0.201], [3.151, 1.619, 10.824], [4.175, 10.059, 5.827], [10.225, 7.803, 8.327]]}}, "structure_relaxed_by_dft": {"cubic_cell_side_angstrom": 11.444, "positions_angstrom": {"Ge": [[8.001, 11.067, 10.407], [0.041, 8.465, 11.398], [5.383, 7.92, 4.035]], "Nb": [[1.978, 8.358, 3.14], [11.207, 4.92, 7.242], [4.777, 4.742, 4.919], [6.026, 5.023, 10.928], [2.229, 8.474, 8.289], [0.215, 10.61, 2.275], [11.311, 0.811, 10.944], [5.968, 9.285, 0.966], [7.044, 2.113, 3.731], [1.341, 1.329, 5.244], [10.254, 1.703, 2.592], [9.299, 5.607, 10.514], [6.22, 3.971, 7.385], [3.766, 0.397, 2.728], [1.497, 4.184, 10.003]], "O": [[8.246, 2.194, 2.132], [7.331, 1.345, 5.436], [10.771, 5.033, 9.5], [6.285, 8.45, 2.606], [0.55, 7.431, 8.051], [3.629, 1.189, 8.611], [6.443, 3.766, 4.059], [1.188, 5.105, 2.443], [10.471, 8.618, 9.976], [7.552, 1.254, 10.859], [4.484, 10.882, 4.279], [5.001, 10.661, 1.505], [2.48, 11.191, 6.208], [6.926, 10.664, 9.107], [5.156, 10.949, 7.028], [5.38, 6.228, 3.832], [9.561, 9.416, 7.442], [8.739, 6.915, 9.314], [9.866, 6.265, 7.148], [10.764, 0.623, 6.249], [3.214, 3.333, 10.258], [0.105, 0.897, 8.912], [0.551, 2.771, 10.745], [1.578, 6.892, 4.049], [0.753, 9.617, 3.887], [4.434, 5.734, 0.087], [2.81, 1.311, 4.042], [8.219, 3.979, 10.09], [10.015, 6.052, 3.248], [1.565, 1.833, 7.078], [5.6, 1.333, 2.969], [0.164, 0.771, 3.765], [4.789, 8.377, 11.294], [9.324, 4.469, 0.783], [1.617, 8.338, 10.6], [9.381, 2.123, 4.323], [9.88, 11.095, 2.34], [3.452, 1.606, 1.192], [6.392, 3.5, 0.572], [1.834, 5.681, 11.027], [2.94, 8.535, 6.582], [6.007, 5.5, 6.388], [4.896, 3.261, 6.263], [1.181, 3.109, 4.755], [7.959, 3.519, 6.816], [2.734, 7.64, 1.502], [10.831, 3.384, 2.401], [5.668, 8.716, 5.554], [3.703, 8.565, 3.952], [5.024, 0.536, 10.546], [3.51, 4.041, 3.623], [3.064, 10.113, 8.724], [3.198, 5.522, 5.573], [6.248, 2.076, 8.333], [5.75, 4.75, 9.1], [9.872, 1.724, 0.371], [7.335, 6.206, 11.317], [0.679, 10.154, 7.958], [0.266, 8.602, 1.743], [2.404, 10.6, 2.268], [10.61, 6.659, 0.319], [8.767, 0.839, 7.715], [3.366, 7.286, 9.183], [9.696, 11.211, 9.924], [10.445, 3.275, 6.882], [0.055, 10.397, 0.184], [1.924, 0.479, 10.392], [7.623, 9.923, 0.236], [0.514, 5.292, 5.663], [1.458, 4.514, 8.182], [0.508, 0.998, 1.39]], "Ta": [[10.809, 5.327, 1.903], [10.328, 11.149, 7.86], [3.181, 7.186, 11.168], [1.877, 4.871, 4.238], [9.028, 2.025, 6.25], [5.516, 0.469, 8.628], [1.955, 0.28, 8.164], [8.168, 2.829, 0.22], [3.446, 1.515, 10.794], [4.142, 9.95, 5.827], [10.129, 7.819, 8.269]]}}, "run_times": ["melt and quench on the learned potential PET-MAD-S 1.6 (with VASP's single points, to correct its pressure), 6 runs (97 to 100 atoms): 6,326 to 11,762 s each on 4 vCPUs (AMD EPYC).", "r²SCAN+rVV10 relaxation in VASP, 6 runs (97 to 100 atoms): 692 to 2,084 s each on 16 vCPUs (AMD EPYC, Intel Xeon).", "r²SCAN response to a field in VASP, 4 runs (97 to 100 atoms): 1,432 to 4,584 s each on 16 vCPUs (AMD EPYC, Intel Xeon).", "r²SCAN+rVV10 force constants in VASP, 4 runs (97 to 100 atoms): 933 to 1,556 s each on 16 vCPUs (AMD EPYC, Intel Xeon).", "r²SCAN+rVV10 elastic constants in VASP, 6 runs (97 to 100 atoms): 1,737 to 3,164 s each on 16 vCPUs (AMD EPYC, Intel Xeon).", "HSE06 levels in VASP, 4 runs (97 to 100 atoms): 285 to 383 s each on 16 vCPUs (AMD EPYC, Intel Xeon).", "r²SCAN optical spectrum in VASP, 4 runs (97 to 100 atoms): 678 to 1,338 s each on 16 vCPUs (AMD EPYC).", "r²SCAN response to a field in VASP (again, by damped steps, as the Born charges had missed their sum rule) (100 atoms): 8,829 s on 16 vCPUs (Intel Xeon)."]}